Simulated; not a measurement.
{"formula": "La3Al4Sn2", "space_group": "P-62m", "property": "Mössbauer parameters", "of": {"nucleus": "119Sn"}, "method": {"name": "r²SCAN", "program": "dft", "known_error": "In our tests its isomer shifts missed 27 measured ones by 0.12 mm/s on average, and its splittings were typically a quarter off, and too large for tin(II)."}, "notes": ["The parameters are for atoms at rest. Velocities are for the γ ray of 23.87 keV. The splitting has the sign of eQVzz, for the excited level's tabulated quadrupole moment Q of −132 mb (Stone, IAEA, INDC(NDS)-0833, 2021).", "The isomer shift is against CaSnO₃ or SnO₂, from the density at the nucleus by a straight line that is fitted to the measured shifts of 27 sites. How well it ranks similar crystals hasn't been tested.", "Spin–orbit coupling is left out, which can move the gradients at and beside Sn. In our tests it moved some heavy elements' by next to nothing, and Bi's in Bi₂Se₃ by over half."], "caution": "The crystal's structure or ground state is in some doubt; see the notes after the results.", "structure": {"cell": {"a": 7.623, "c": 4.547}, "sites": [["La", "3f", 0.392, 0, 0], ["Al", "1a", 0, 0, 0], ["Al", "3g", 0.776, 0, 0.5], ["Sn", "2d", "1/3", "2/3", 0.5]], "relaxed_in": "r²SCAN", "starting_structure": "a calculated one from the Alexandria database"}, "values": {"sites": {"Sn": {"isomer_shift_mm_per_s": 1.93, "quadrupole_splitting_mm_per_s": 1.48, "Vzz_1e21_V_per_m2": -17.9, "asymmetry": 0, "Vzz_axis": "along c"}}}, "ground_state": {"method": "r²SCAN", "program": "dft", "energy_above_hull_meV_per_atom": 69, "magnetic_order": "none"}, "notes_on_the_results": {"notes": ["By Löwdin's projections, Sn's valence shell holds 1.30 s and 2.93 p electrons, of which the p orbital along the axis of Vzz holds 1.09 electrons, and the two across it 0.92 each on average. These counts move charge from anions to cations, so they compare only between sites with like neighbours, and to about 0.03 electron. In our tests an imbalance of under 0.2 electron followed the gradient poorly. In a few test crystals an s electron was worth about +3.6 mm/s of shift, and a p electron −0.4.", "The remaining notes are on the crystal's structure and ground state.", "The crystal lies 69 meV per atom above another structure of this formula, one from Alexandria in space group C2/m."]}, "run_times": {"this_property": ["r²SCAN single point with electric field gradients (9 atoms, 2,178 k-points): 11 s on 16 vCPUs (AMD EPYC).", "r²SCAN single point with electric field gradients (9 atoms, 1,134 k-points): 43 s on 4 vCPUs (Intel Xeon).", "r²SCAN single point (9 atoms, 539 k-points): 42 s on 4 vCPUs (Intel Xeon).", "Together these used 8.6 vCPU-minutes."]}}